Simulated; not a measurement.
{"series": "Core levels after adsorption of CF2 on metals with adsorbed O", "what_changes": "the metal, with its usual cover of O", "about": "These values are gathered from the members' own records, and the series may have further members that aren't given here. A pair of members is compared in the methods that have both. The methods disagree on it if two put it in opposite orders, each by more than any stated margin, and it's otherwise too close to tell if one is within that margin. Signs are counted likewise. A percentage is null where the mean size is within the margin. Agreement between methods doesn't show that they're right.", "quantities": [{"quantity": "F 1s binding energy from the Fermi level, in eV", "methods_and_checks": ["Plane-wave PAW DFT in VASP 6.6.1, as the difference of total energies with and without a core hole, corrected on a surface for the hole's periodic images. Each functional takes the same structure, which r²SCAN+rVV10 in our DFT code relaxed, mostly from a learned potential's proposal. Each element's binding energies are tied to one measured line, so the functionals' agreement on their size shows little, and it's their changes between members that test them. The runs have a frozen core, and on our test molecules r²SCAN's 2p shifts of Al, Si, P and S were on average 6 to 7% larger than all-electron PySCF's, by up to 0.6 eV, and some metals' were off by as large a share or more. A small shift whose initial- and final-state parts nearly cancel can be off by a larger one. A member with unlike atoms of an element gives the sort that its note names. Unless the quantity names an element, that atom can be of another element from one member to the next, as the one that binds comes first. Outside metals each face has its own zero, its vacuum level, so a change of binding energy between faces includes that of their potentials, and spectra wouldn't show it as it stands. Members can differ in their site and coverage, and their own records have the known errors."], "members": [{"member": "Mo(110), with half a layer of O in threefold hollows (2×1)", "note": "1s of F in CF2, bonded to C, and to Mo of the surface; its sort is unchecked against measurements", "r²SCAN": 685.41, "RPBE": 685.39, "PBEsol": 685.48}, {"member": "Ru(0001), with a quarter layer of O in hcp hollows (2×2)", "note": "1s of F in CF2, bonded to C, and to Ru of the surface; its sort is unchecked against measurements", "r²SCAN": 685.41, "RPBE": 685.39, "PBEsol": 685.46}, {"member": "Ir(111), with a quarter layer of O in fcc hollows (2×2)", "note": "1s of F in CF2, bonded to C; its sort is unchecked against measurements", "r²SCAN": 686.8, "RPBE": 686.77, "PBEsol": 686.82}], "agreement": {"margin": 0.1, "all methods": {"on_each_member's_sign": {"agree": 3, "disagree": 0}, "on_each_pair's_order": {"agree": 2, "disagree": 0, "too_close_to_tell": 1}}, "RPBE against r²SCAN": {"on_each_member's_sign": {"agree": 3, "disagree": 0}, "on_each_pair's_order": {"agree": 2, "disagree": 0, "too_close_to_tell": 1}, "mean_difference": -0.0233, "mean_absolute_difference_as_percent_of_the_mean_size": 0.0, "mean_absolute_difference_in_changes_between_members_as_percent_of_their_mean_size": 0.7}, "PBEsol against r²SCAN": {"on_each_member's_sign": {"agree": 3, "disagree": 0}, "on_each_pair's_order": {"agree": 2, "disagree": 0, "too_close_to_tell": 1}, "mean_difference": 0.0467, "mean_absolute_difference_as_percent_of_the_mean_size": 0.0, "mean_absolute_difference_in_changes_between_members_as_percent_of_their_mean_size": 3.6}}}, {"quantity": "shift from free CF2's F bonded to C, in eV", "methods_and_checks": ["Plane-wave PAW DFT in VASP 6.6.1, as the difference of total energies with and without a core hole, corrected on a surface for the hole's periodic images. Each functional takes the same structure, which r²SCAN+rVV10 in our DFT code relaxed, mostly from a learned potential's proposal. Each element's binding energies are tied to one measured line, so the functionals' agreement on their size shows little, and it's their changes between members that test them. The runs have a frozen core, and on our test molecules r²SCAN's 2p shifts of Al, Si, P and S were on average 6 to 7% larger than all-electron PySCF's, by up to 0.6 eV, and some metals' were off by as large a share or more. A small shift whose initial- and final-state parts nearly cancel can be off by a larger one. A member with unlike atoms of an element gives the sort that its note names. Unless the quantity names an element, that atom can be of another element from one member to the next, as the one that binds comes first. Outside metals each face has its own zero, its vacuum level, so a change of binding energy between faces includes that of their potentials, and spectra wouldn't show it as it stands. Members can differ in their site and coverage, and their own records have the known errors."], "members": [{"member": "Mo(110), with half a layer of O in threefold hollows (2×1)", "note": "1s of F in CF2, bonded to C, and to Mo of the surface; counted from free CF2's F bonded to C; its sort is unchecked against measurements", "r²SCAN": -4.98, "RPBE": -5.05, "PBEsol": -4.9}, {"member": "Ru(0001), with a quarter layer of O in hcp hollows (2×2)", "note": "1s of F in CF2, bonded to C, and to Ru of the surface; counted from free CF2's F bonded to C; its sort is unchecked against measurements", "r²SCAN": -4.87, "RPBE": -4.94, "PBEsol": -4.77}, {"member": "Ir(111), with a quarter layer of O in fcc hollows (2×2)", "note": "1s of F in CF2, bonded to C; counted from free CF2's F bonded to C; its sort is unchecked against measurements", "r²SCAN": -2.98, "RPBE": -3.11, "PBEsol": -2.98}], "agreement": {"margin": 0.1, "all methods": {"on_each_member's_sign": {"agree": 3, "disagree": 0}, "on_each_pair's_order": {"agree": 3, "disagree": 0}}, "RPBE against r²SCAN": {"on_each_member's_sign": {"agree": 3, "disagree": 0}, "on_each_pair's_order": {"agree": 3, "disagree": 0}, "mean_difference": -0.09, "mean_absolute_difference_as_percent_of_the_mean_size": 2.1, "mean_absolute_difference_in_changes_between_members_as_percent_of_their_mean_size": 3.0}, "PBEsol against r²SCAN": {"on_each_member's_sign": {"agree": 3, "disagree": 0}, "on_each_pair's_order": {"agree": 3, "disagree": 0}, "mean_difference": 0.06, "mean_absolute_difference_as_percent_of_the_mean_size": 1.4, "mean_absolute_difference_in_changes_between_members_as_percent_of_their_mean_size": 5.0}}}, {"quantity": "C 1s binding energy from the Fermi level, in eV", "methods_and_checks": ["Plane-wave PAW DFT in VASP 6.6.1, as the difference of total energies with and without a core hole, corrected on a surface for the hole's periodic images. Each functional takes the same structure, which r²SCAN+rVV10 in our DFT code relaxed, mostly from a learned potential's proposal. Each element's binding energies are tied to one measured line, so the functionals' agreement on their size shows little, and it's their changes between members that test them. The runs have a frozen core, and on our test molecules r²SCAN's 2p shifts of Al, Si, P and S were on average 6 to 7% larger than all-electron PySCF's, by up to 0.6 eV, and some metals' were off by as large a share or more. A small shift whose initial- and final-state parts nearly cancel can be off by a larger one. A member with unlike atoms of an element gives the sort that its note names. Unless the quantity names an element, that atom can be of another element from one member to the next, as the one that binds comes first. Outside metals each face has its own zero, its vacuum level, so a change of binding energy between faces includes that of their potentials, and spectra wouldn't show it as it stands. Members can differ in their site and coverage, and their own records have the known errors."], "members": [{"member": "Mo(110), with half a layer of O in threefold hollows (2×1)", "note": "1s of C in CF2, bonded to 2 F, and to 2 Mo of the surface; its sort is unchecked against measurements", "r²SCAN": 286.01, "RPBE": 286.03, "PBEsol": 286.23}, {"member": "Ru(0001), with a quarter layer of O in hcp hollows (2×2)", "note": "1s of C in CF2, bonded to 2 F, and to 2 Ru of the surface; its sort is unchecked against measurements", "r²SCAN": 286.72, "RPBE": 286.72, "PBEsol": 286.92}, {"member": "Ir(111), with a quarter layer of O in fcc hollows (2×2)", "note": "1s of C in CF2, bonded to 2 F, and to Ir of the surface; its sort is unchecked against measurements", "r²SCAN": 287.68, "RPBE": 287.51, "PBEsol": 287.71}], "agreement": {"margin": 0.1, "all methods": {"on_each_member's_sign": {"agree": 3, "disagree": 0}, "on_each_pair's_order": {"agree": 3, "disagree": 0}}, "RPBE against r²SCAN": {"on_each_member's_sign": {"agree": 3, "disagree": 0}, "on_each_pair's_order": {"agree": 3, "disagree": 0}, "mean_difference": -0.05, "mean_absolute_difference_as_percent_of_the_mean_size": 0.0, "mean_absolute_difference_in_changes_between_members_as_percent_of_their_mean_size": 11.4}, "PBEsol against r²SCAN": {"on_each_member's_sign": {"agree": 3, "disagree": 0}, "on_each_pair's_order": {"agree": 3, "disagree": 0}, "mean_difference": 0.15, "mean_absolute_difference_as_percent_of_the_mean_size": 0.1, "mean_absolute_difference_in_changes_between_members_as_percent_of_their_mean_size": 11.4}}}, {"quantity": "shift from free CF2's C bonded to 2 F, in eV", "methods_and_checks": ["Plane-wave PAW DFT in VASP 6.6.1, as the difference of total energies with and without a core hole, corrected on a surface for the hole's periodic images. Each functional takes the same structure, which r²SCAN+rVV10 in our DFT code relaxed, mostly from a learned potential's proposal. Each element's binding energies are tied to one measured line, so the functionals' agreement on their size shows little, and it's their changes between members that test them. The runs have a frozen core, and on our test molecules r²SCAN's 2p shifts of Al, Si, P and S were on average 6 to 7% larger than all-electron PySCF's, by up to 0.6 eV, and some metals' were off by as large a share or more. A small shift whose initial- and final-state parts nearly cancel can be off by a larger one. A member with unlike atoms of an element gives the sort that its note names. Unless the quantity names an element, that atom can be of another element from one member to the next, as the one that binds comes first. Outside metals each face has its own zero, its vacuum level, so a change of binding energy between faces includes that of their potentials, and spectra wouldn't show it as it stands. Members can differ in their site and coverage, and their own records have the known errors."], "members": [{"member": "Mo(110), with half a layer of O in threefold hollows (2×1)", "note": "1s of C in CF2, bonded to 2 F, and to 2 Mo of the surface; counted from free CF2's C bonded to 2 F; its sort is unchecked against measurements", "r²SCAN": -7.09, "RPBE": -6.94, "PBEsol": -6.73}, {"member": "Ru(0001), with a quarter layer of O in hcp hollows (2×2)", "note": "1s of C in CF2, bonded to 2 F, and to 2 Ru of the surface; counted from free CF2's C bonded to 2 F; its sort is unchecked against measurements", "r²SCAN": -6.27, "RPBE": -6.13, "PBEsol": -5.89}, {"member": "Ir(111), with a quarter layer of O in fcc hollows (2×2)", "note": "1s of C in CF2, bonded to 2 F, and to Ir of the surface; counted from free CF2's C bonded to 2 F; its sort is unchecked against measurements", "r²SCAN": -4.81, "RPBE": -4.89, "PBEsol": -4.67}], "agreement": {"margin": 0.1, "all methods": {"on_each_member's_sign": {"agree": 3, "disagree": 0}, "on_each_pair's_order": {"agree": 3, "disagree": 0}}, "RPBE against r²SCAN": {"on_each_member's_sign": {"agree": 3, "disagree": 0}, "on_each_pair's_order": {"agree": 3, "disagree": 0}, "mean_difference": 0.07, "mean_absolute_difference_as_percent_of_the_mean_size": 2.0, "mean_absolute_difference_in_changes_between_members_as_percent_of_their_mean_size": 10.1}, "PBEsol against r²SCAN": {"on_each_member's_sign": {"agree": 3, "disagree": 0}, "on_each_pair's_order": {"agree": 3, "disagree": 0}, "mean_difference": 0.293, "mean_absolute_difference_as_percent_of_the_mean_size": 4.8, "mean_absolute_difference_in_changes_between_members_as_percent_of_their_mean_size": 10.5}}}, {"quantity": "shift from the substrate's own line, of a surface atom that the species has changed, in eV", "methods_and_checks": ["Plane-wave PAW DFT in VASP 6.6.1, as the difference of total energies with and without a core hole, corrected on a surface for the hole's periodic images. Each functional takes the same structure, which r²SCAN+rVV10 in our DFT code relaxed, mostly from a learned potential's proposal. Each element's binding energies are tied to one measured line, so the functionals' agreement on their size shows little, and it's their changes between members that test them. The runs have a frozen core, and on our test molecules r²SCAN's 2p shifts of Al, Si, P and S were on average 6 to 7% larger than all-electron PySCF's, by up to 0.6 eV, and some metals' were off by as large a share or more. A small shift whose initial- and final-state parts nearly cancel can be off by a larger one. A member with unlike atoms of an element gives the sort that its note names. Unless the quantity names an element, that atom can be of another element from one member to the next, as the one that binds comes first. Outside metals each face has its own zero, its vacuum level, so a change of binding energy between faces includes that of their potentials, and spectra wouldn't show it as it stands. Members can differ in their site and coverage, and their own records have the known errors."], "members": [{"member": "Mo(110), with half a layer of O in threefold hollows (2×1)", "note": "3d5/2 of surface Mo bonded to O and 10 Mo, and to C of the species; its sort is unchecked against measurements", "r²SCAN": 0.09, "RPBE": 0.05, "PBEsol": 0.03}, {"member": "Ru(0001), with a quarter layer of O in hcp hollows (2×2)", "note": "3d5/2 of surface Ru bonded to O and 9 Ru, and to C of the species; its sort is unchecked against measurements", "r²SCAN": 0.08, "RPBE": 0.08, "PBEsol": 0.07}, {"member": "Ir(111), with a quarter layer of O in fcc hollows (2×2)", "note": "4f7/2 of surface Ir bonded to 9 Ir, and to C of the species; its sort is unchecked against measurements", "r²SCAN": 0.14, "RPBE": 0.1, "PBEsol": 0.08}], "agreement": {"margin": 0.1, "all methods": {"on_each_member's_sign": {"agree": 0, "disagree": 0, "too_close_to_tell": 3}, "on_each_pair's_order": {"agree": 0, "disagree": 0, "too_close_to_tell": 3}}, "RPBE against r²SCAN": {"on_each_member's_sign": {"agree": 0, "disagree": 0, "too_close_to_tell": 3}, "on_each_pair's_order": {"agree": 0, "disagree": 0, "too_close_to_tell": 3}, "mean_difference": -0.0267, "mean_absolute_difference_as_percent_of_the_mean_size": 25.8, "mean_absolute_difference_in_changes_between_members_as_percent_of_their_mean_size": null}, "PBEsol against r²SCAN": {"on_each_member's_sign": {"agree": 0, "disagree": 0, "too_close_to_tell": 3}, "on_each_pair's_order": {"agree": 0, "disagree": 0, "too_close_to_tell": 3}, "mean_difference": -0.0433, "mean_absolute_difference_as_percent_of_the_mean_size": 41.9, "mean_absolute_difference_in_changes_between_members_as_percent_of_their_mean_size": null}}}]}